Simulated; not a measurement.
{"material": "Al(111) on SiO₂(001) (α-cristobalite structure)", "family": "metal films on ceramics with which they would react", "design": {"metal": "Al(111)", "substrate": "cristobalite-SiO2(001)"}, "interface": "Al(111) on SiO₂(001) (α-cristobalite structure)", "metal_structure": "fcc", "model": "A clean film on a clean face, at 0 K. It is strained to a common cell with at least six of its atoms to a layer, and never to a smaller one or a multiple of that, even where the two lattices match, so it usually meets the face at many different sites. The work of adhesion is the work to part them, or twice the metal's surface energy if that is less. The contact angle follows from it by the Young–Dupré equation.", "method": "r²SCAN+rVV10 with PAW at 450 eV, in the DFT code. The learned potential PET-MAD searched for the face's reconstruction and the film's placing, and DFT relaxed the lowest that it found, with the ceramic's lower half held and the film's outer layers rigid. There is no dipole correction. The ceramic's surface energy is that of the lowest reconstruction that PET-MAD found in short searches of the face's smallest cell and of larger ones, by r²SCAN+rVV10, with its own PAW datasets and a smooth cutoff centred on 540 eV. It was relaxed on the slab's top, and the underside's share was taken off, so that the value is for a slab with it on both faces. A longer search might lower it. Each material's crystal, the ceramic's surface energy, the metal's and an insulator's band edges were calculated once beforehand, and aren't among this design's timed runs. The crystals and edges are from the DFT code, and a surface energy whose method isn't given above is from the DFT code.", "check_against_measurements": {"summary": "This method failed its check. On 45 pairs that would react, changes in the work of adhesion were 1.3 J/m² from those of liquid drops, mostly read at second hand, where 0.45 was allowed and predicting none gives 0.94. Under half of the large changes had the right sign. The drops' works were divided by 0.78, for temperature. A real drop lies on the products of its reaction, while this film lies on the unreacted crystal. The angle was not scored, and the height and any barrier are unchecked.", "properties": {}}, "caution": "Some of these results are doubtful; see the notes after them.", "work_of_adhesion_J_per_m2": null, "work_to_part_J_per_m2": null, "work_to_part_before_sides_relax_J_per_m2": null, "work_to_part_by_PET_MAD_J_per_m2": null, "given_back_as_sides_relax_J_per_m2": null, "contact_angle_degrees": null, "metal_surface_energy_J_per_m2": 1.03, "ceramic_surface_energy_mean_of_both_faces_J_per_m2": 0.92, "first_layer_above_highest_ceramic_atom_angstrom": 1.25, "first_layer_to_nearest_ceramic_atom": {"Al–O": {"least_angstrom": 1.76, "mean_angstrom": 2.49, "film_atoms": 10, "film_atoms_near_the_least": 5, "near_means_within_angstrom": 0.35}, "Al–Si": {"least_angstrom": 2.43, "mean_angstrom": 2.94, "film_atoms": 10, "film_atoms_near_the_least": 3, "near_means_within_angstrom": 0.35}}, "in_the_top_angstrom_of_a_cell_of_the_bare_face": "2 O and 1 Si, for the reconstruction under the film", "area_angstrom2": 71.9, "film_principal_strains": [0.0416, 0.0022], "angle_as_laid_between_film_shortest_in_plane_bond_and_face_shortest_repeat_degrees": 0.0, "k_mesh": [5, 2, 1], "electron_barrier_with_HSE06_edges_eV": 2.87, "ceramic_HSE06_gap_on_its_mesh_eV": 7.63, "barrier_range_over_the_middle_atoms_eV": 0.36, "barrier_definition": "The bulk's HSE06 conduction edge, lined up on the electrostatic potential at the slab's middle atoms, less the slab's r²SCAN+rVV10 Fermi level. The range is the span of those atoms' line-ups. That span is between single sites of a thin, relaxed slab, and isn't the mean's error. In 173 test designs the innermost atoms alone moved the mean by at most about 0.25 eV.", "bulk_HSE06_and_r2SCAN_edges_seconds_on_16_CPUs": 22, "crystals": ["SiO₂ is indexed in P41212, with a = 4.897 Å, c = 6.746 Å, as DFT relaxed it. It started from the Crystallography Open Database's entry 9009686, which PET-MAD relaxed first."], "structure_relaxed_by_PET_MAD": {"cell_angstrom": [[4.897, 0.0, 0.0], [0.0, 14.691, 0.0], [0.0, 0.0, 32.697]], "elements": ["O", "O", "O", "Si", "Si", "Si", "O", "O", "O", "O", "O", "O", "Si", "Si", "Si", "O", "O", "O", "O", "O", "O", "Si", "Si", "Si", "O", "O", "O", "O", "O", "O", "Si", "Si", "Si", "O", "O", "O", "O", "O", "O", "Si", "Si", "Si", "O", "O", "O", "O", "O", "O", "Si", "Si", "Si", "O", "O", "O", "O", "O", "O", "Si", "Si", "Si", "O", "O", "O", "O", "O", "O", "Si", "Si", "Si", "O", "O", "O", "Al", "Al", "Al", "Al", "Al", "Al", "Al", "Al", "Al", "Al", "Al", "Al", "Al", "Al", "Al", "Al", "Al", "Al", "Al", "Al", "Al", "Al", "Al", "Al", "Al", "Al", "Al", "Al", "Al", "Al", "Al", "Al", "Al", "Al", "Al", "Al", "Al", "Al", "Al", "Al"], "positions_angstrom": [[1.147, 1.602, 5.5], [1.147, 6.499, 5.5], [1.147, 11.396, 5.5], [1.541, 2.886, 6.191], [1.541, 7.783, 6.191], [1.541, 12.68, 6.191], [3.012, 3.51, 6.319], [3.012, 8.407, 6.319], [3.012, 13.304, 6.319], [0.602, 3.776, 7.143], [0.602, 8.673, 7.143], [0.602, 13.57, 7.143], [3.949, 3.969, 7.555], [3.949, 8.866, 7.555], [3.949, 13.763, 7.555], [3.718, 0.605, 7.981], [3.718, 5.502, 7.981], [3.718, 10.399, 7.981], [3.603, 3.058, 8.854], [3.603, 7.955, 8.854], [3.603, 12.852, 8.854], [3.369, 1.516, 9.265], [3.369, 6.412, 9.265], [3.369, 11.31, 9.265], [1.819, 1.313, 9.672], [1.819, 6.21, 9.672], [1.819, 11.106, 9.672], [4.269, 1.137, 10.552], [4.269, 6.034, 10.552], [4.269, 10.931, 10.552], [0.919, 0.921, 10.955], [0.919, 5.818, 10.955], [0.919, 10.715, 10.955], [1.147, 4.272, 11.356], [1.147, 9.169, 11.356], [1.147, 14.066, 11.356], [1.262, 1.824, 12.252], [1.351, 6.724, 12.225], [1.296, 11.617, 12.245], [1.548, 3.366, 12.628], [1.463, 8.272, 12.666], [1.446, 13.168, 12.668], [3.101, 3.473, 13.069], [2.94, 8.677, 13.177], [2.954, 13.504, 13.121], [0.667, 3.861, 13.886], [0.491, 8.458, 13.946], [0.494, 13.439, 13.952], [4.017, 3.952, 14.308], [3.904, 8.809, 14.456], [3.874, 13.727, 14.417], [3.804, 0.552, 14.963], [3.579, 5.46, 14.688], [3.991, 10.299, 15.07], [3.875, 3.074, 15.653], [3.374, 7.847, 15.654], [3.355, 12.761, 15.612], [3.595, 1.582, 16.177], [3.151, 6.286, 15.997], [3.636, 11.317, 16.264], [2.055, 1.579, 16.659], [1.632, 5.928, 16.455], [2.361, 10.695, 17.052], [4.536, 1.234, 17.461], [4.055, 5.908, 17.287], [4.832, 11.544, 17.33], [1.196, 1.145, 17.96], [0.692, 6.095, 17.779], [1.2, 10.962, 18.15], [0.835, 4.847, 18.912], [0.582, 9.513, 18.799], [1.6, 14.349, 18.444], [6.983, 11.54, 20.385], [4.389, 9.984, 20.328], [6.967, 14.239, 20.156], [4.428, 12.914, 20.518], [6.903, 17.031, 20.169], [4.386, 15.81, 20.507], [7.032, 19.772, 20.234], [4.516, 18.639, 20.112], [6.065, 22.56, 19.365], [3.61, 21.978, 20.439], [3.607, 11.473, 22.71], [6.045, 10.014, 22.547], [3.612, 14.402, 22.717], [6.086, 12.966, 22.645], [3.6, 17.363, 22.645], [6.098, 15.853, 22.591], [3.619, 20.304, 22.626], [6.037, 18.816, 22.527], [3.558, 23.273, 22.721], [6.037, 21.807, 22.142], [5.248, 11.462, 24.893], [2.8, 9.993, 24.893], [5.248, 14.4, 24.893], [2.8, 12.931, 24.893], [5.248, 17.339, 24.893], [2.8, 15.87, 24.893], [5.248, 20.277, 24.893], [2.8, 18.808, 24.893], [5.248, 23.215, 24.893], [2.8, 21.746, 24.893], [6.88, 11.462, 27.197], [4.432, 9.993, 27.197], [6.88, 14.4, 27.197], [4.432, 12.931, 27.197], [6.88, 17.338, 27.197], [4.432, 15.869, 27.197], [6.88, 20.277, 27.197], [4.432, 18.808, 27.197], [6.88, 23.215, 27.197], [4.432, 21.746, 27.197]]}, "structure_relaxed_by_DFT": {"cell_angstrom": [[4.897, 0.0, 0.0], [0.0, 14.691, 0.0], [0.0, 0.0, 32.697]], "elements": ["O", "O", "O", "Si", "Si", "Si", "O", "O", "O", "O", "O", "O", "Si", "Si", "Si", "O", "O", "O", "O", "O", "O", "Si", "Si", "Si", "O", "O", "O", "O", "O", "O", "Si", "Si", "Si", "O", "O", "O", "O", "O", "O", "Si", "Si", "Si", "O", "O", "O", "O", "O", "O", "Si", "Si", "Si", "O", "O", "O", "O", "O", "O", "Si", "Si", "Si", "O", "O", "O", "O", "O", "O", "Si", "Si", "Si", "O", "O", "O", "Al", "Al", "Al", "Al", "Al", "Al", "Al", "Al", "Al", "Al", "Al", "Al", "Al", "Al", "Al", "Al", "Al", "Al", "Al", "Al", "Al", "Al", "Al", "Al", "Al", "Al", "Al", "Al", "Al", "Al", "Al", "Al", "Al", "Al", "Al", "Al", "Al", "Al", "Al", "Al"], "positions_angstrom": [[1.147, 1.602, 5.5], [1.147, 6.499, 5.5], [1.147, 11.396, 5.5], [1.541, 2.886, 6.191], [1.541, 7.783, 6.191], [1.541, 12.68, 6.191], [3.012, 3.51, 6.319], [3.012, 8.407, 6.319], [3.012, 13.304, 6.319], [0.602, 3.776, 7.143], [0.602, 8.673, 7.143], [0.602, 13.57, 7.143], [3.949, 3.969, 7.555], [3.949, 8.866, 7.555], [3.949, 13.763, 7.555], [3.718, 0.605, 7.981], [3.718, 5.502, 7.981], [3.718, 10.399, 7.981], [3.603, 3.058, 8.854], [3.603, 7.955, 8.854], [3.603, 12.852, 8.854], [3.369, 1.516, 9.265], [3.369, 6.412, 9.265], [3.369, 11.31, 9.265], [1.819, 1.313, 9.672], [1.819, 6.21, 9.672], [1.819, 11.106, 9.672], [4.269, 1.137, 10.552], [4.269, 6.034, 10.552], [4.269, 10.931, 10.552], [0.919, 0.921, 10.955], [0.919, 5.818, 10.955], [0.919, 10.715, 10.955], [1.147, 4.272, 11.356], [1.147, 9.169, 11.356], [1.147, 14.066, 11.356], [1.271, 1.832, 12.244], [1.349, 6.728, 12.22], [1.331, 11.618, 12.229], [1.544, 3.374, 12.64], [1.493, 8.275, 12.663], [1.497, 13.168, 12.655], [3.098, 3.516, 13.058], [2.994, 8.655, 13.113], [3.021, 13.522, 13.04], [0.655, 3.869, 13.888], [0.54, 8.511, 13.944], [0.554, 13.433, 13.939], [4.002, 3.999, 14.312], [3.933, 8.862, 14.412], [3.925, 13.776, 14.352], [3.898, 0.626, 14.824], [3.599, 5.52, 14.676], [3.972, 10.383, 14.95], [3.812, 3.117, 15.643], [3.396, 7.924, 15.617], [3.342, 12.846, 15.538], [3.603, 1.582, 16.093], [3.172, 6.364, 15.985], [3.574, 11.376, 16.163], [2.05, 1.441, 16.492], [1.654, 6.023, 16.438], [2.249, 10.743, 16.849], [4.542, 1.246, 17.371], [4.092, 6.012, 17.26], [4.731, 11.581, 17.269], [1.221, 1.148, 17.86], [0.725, 6.216, 17.787], [1.134, 10.955, 18.023], [0.841, 4.891, 18.843], [0.494, 9.492, 18.597], [1.547, 14.322, 18.353], [6.91, 11.521, 20.218], [4.231, 9.861, 20.116], [6.869, 14.228, 20.062], [4.365, 12.85, 20.335], [6.833, 17.041, 20.012], [4.313, 15.783, 20.354], [7.022, 19.814, 20.146], [4.493, 18.664, 20.011], [6.184, 22.703, 19.377], [3.732, 21.892, 20.333], [3.589, 11.372, 22.49], [6.019, 9.882, 22.286], [3.564, 14.306, 22.511], [6.039, 12.858, 22.446], [3.574, 17.274, 22.467], [6.067, 15.76, 22.376], [3.64, 20.166, 22.441], [6.04, 18.677, 22.347], [3.55, 23.203, 22.553], [6.074, 21.701, 22.096], [5.205, 11.378, 24.685], [2.757, 9.909, 24.685], [5.205, 14.316, 24.685], [2.757, 12.847, 24.685], [5.205, 17.254, 24.685], [2.757, 15.785, 24.685], [5.205, 20.192, 24.685], [2.757, 18.723, 24.685], [5.205, 23.13, 24.685], [2.757, 21.661, 24.685], [6.837, 11.378, 26.988], [4.389, 9.909, 26.988], [6.837, 14.316, 26.988], [4.389, 12.847, 26.988], [6.837, 17.254, 26.988], [4.389, 15.785, 26.988], [6.837, 20.192, 26.988], [4.389, 18.723, 26.988], [6.837, 23.13, 26.988], [4.389, 21.661, 26.988]]}, "notes_on_the_results": {"warnings": ["The film wasn't laid on the reconstruction whose surface energy is given, but on a costlier one. On the lower one its height, its structure and any barrier could differ a good deal.", "By PET-MAD's energies of known phases, these two would react, by 0.45 eV an atom. This is their contact before any new phase has grown."], "why_null": "Values of work_of_adhesion_J_per_m2, work_to_part_J_per_m2, work_to_part_before_sides_relax_J_per_m2, work_to_part_by_PET_MAD_J_per_m2, given_back_as_sides_relax_J_per_m2 and contact_angle_degrees that aren't known to be sound are left out."}, "run_times": ["search of a film's placings with PET-MAD (112 atoms): 73 s on 16 vCPUs (Intel Xeon).", "r²SCAN+rVV10 relaxation of a slab, 6 runs (40 to 112 atoms): 41 to 1,436 s each on 16 vCPUs (AMD EPYC, Intel Xeon).", "r²SCAN+rVV10 levels of a slab (112 atoms): 122 s on 16 vCPUs (Intel Xeon)."]}